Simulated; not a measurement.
{"formula": "CaLa6Se8", "space_group": "Fm-3m", "property": "relaxed structure and formation energy", "method": {"name": "r²SCAN+rVV10", "program": "dft"}, "notes": ["A learned potential took the relaxation's first steps, and DFT finished it. No distortion of lower symmetry was looked for, except any that an order of spins or orbitals brings, so the crystal may be unstable against one.", "The hull is built from a list of measured and predicted phases of these elements, in the same method. Most of those were relaxed by a learned potential and then loosely by DFT, which in a few left the potential's cell as it was.", "The states at the Fermi level are averaged over about 0.1 eV.", "A label such as Se1 counts that element's sites, in the structure's order.", "The formation energy is relative to fcc Ca, double hcp La and trigonal Se.", "Our list of phases has no other structure of this formula, so none was compared."], "structure": {"cell": {"a": 12.104}, "sites": [["Ca", "4a", 0, 0, 0], ["La", "24d", 0, 0.25, 0.25], ["Se", "8c", 0.25, 0.25, 0.25], ["Se", "24e", 0.2452, 0, 0]], "relaxed_in": "r²SCAN+rVV10", "before_relaxation": {"source": "a guess, made by putting other elements into a known structure and scaling its cell", "space_group": "Fm-3m", "cell": {"a": 12.095}, "sites": [["Ca", "4a", 0, 0, 0], ["La", "24d", 0, 0.25, 0.25], ["Se", "8c", 0.25, 0.25, 0.25], ["Se", "24e", 0.2539, 0, 0]]}}, "values": {"formation_energy_eV_per_atom": -2.289, "energy_above_hull_meV_per_atom": 21, "cohesive_energy_eV_per_atom": 5.57, "band_gap_eV": 0.0, "states_at_fermi_level_per_eV_per_atom": 0.3, "unenhanced_sommerfeld_coefficient_mJ_per_K2_per_mol_of_atoms": 0.7, "density_g_per_cm3": 5.64, "volume_Å3_per_atom": 29.56, "magnetic_order": "none", "dimensions_of_bonding": 3, "is_polar": false, "nearest_neighbours_Å": {"Ca–Se": 2.97, "La–Se": 3.03}, "neighbours": {"Ca": "6 Se at 2.97 Å [CaSe₆ octahedron]", "La": "6 Se at 3.03 Å [LaSe₆ octahedron]", "Se1": "6 La at 3.03 Å", "Se2": "1 Ca at 2.97 Å and 4 La at 3.03 Å"}, "lowest_mixture_of_other_formulas": [{"formula": "LaSe", "space_group": "Fm-3m", "share_of_atoms": 0.533, "formation_energy_eV_per_atom": -2.274, "structure_is_from": "the Materials Project"}, {"formula": "La2Se3", "space_group": "Pnma", "share_of_atoms": 0.333, "formation_energy_eV_per_atom": -2.356, "structure_is_by_analogy": true}, {"formula": "CaSe", "space_group": "Fm-3m", "share_of_atoms": 0.133, "formation_energy_eV_per_atom": -2.337, "structure_is_from": "the Materials Project"}], "energy_above_that_mixture_meV_per_atom": 21}, "notes_on_the_results": {"notes": ["Through its 6 Se, Ca shares edges with 12 La. Through its 6 Se, La shares edges with 2 Ca and 8 La, and corners with 6 La (La–Se–La 178 to 180°).", "No lower state came from starting with parallel spins."], "on_the_method": {"known_error": "On compounds with a large volume per atom in our tests, it missed measured formation enthalpies by 0.06 eV per atom and volumes by 1.7% on average. Its competing phases and elements may have used any of our builds. Put on one zero, their energies agreed within 0.13 meV per atom in nine of ten, but about one magnetic run in fifty ended in another state."}}, "run_times": {"relaxation_and_ground_state": ["The learned potential PET-MAD, first guess at the structure, which DFT may not use (15 atoms): 10 s on 4 vCPUs (AMD EPYC).", "r²SCAN+rVV10 single point, 5 runs (15 atoms): from 13 s (4×4×4 k-mesh, light settings) to 22 s (6×6×6 k-mesh) on 4 vCPUs (Intel Xeon), summing to 91 s.", "r²SCAN+rVV10 relaxation (15 atoms, 5×5×5 k-mesh, 5 steps): 7 s on 16 vCPUs (AMD EPYC).", "r²SCAN+rVV10 single point with band energies (15 atoms, 5×5×5 k-mesh, bands at 29 k-points): 9 s on 16 vCPUs (AMD EPYC).", "Together these used 11 vCPU-minutes."]}}